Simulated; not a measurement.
{"formula": "GeSi", "space_group": "P6_3mc", "property": "Pockels effect", "method": {"name": "r²SCAN perturbation theory for χ⁽²⁾, the Raman tensors, the Born charges and the vibrations at Γ, in a clamped cell at 0 K and at low optical frequency", "program": "The DFT code for the response and the vibrations for the crystal's structure, with our own scripts for combining those by Veithen, Gonze and Ghosez's formula", "known_error": "In our tests on three crystals whose gaps in r²SCAN are under 1.5 eV, CdSe's r was 0.9 times the measured one, GaAs's 1.4 times, and CuCl's had the wrong sign."}, "notes": ["r is in Voigt's notation, with x along a and z along c. Symmetry gives the entries that aren't listed, and all change sign in the inverted crystal.", "Each largest value is over all polarisations of the light and directions of the field. The field's sense, which isn't given, is the one that makes r positive, and its parts' signs follow that.", "A field E changes the refractive index n by −n³rE/2."], "caution": "The crystal's structure or ground state is in some doubt; see the notes after the results.", "values": {"largest_r_pm_per_V": 0.07, "largest_n3r_pm_per_V": 3.31, "largest_n3r_over_the_permittivity_along_the_field_pm_per_V": 0.25, "of_the_largest_r": {"light_polarised": "at θ = 31° from z, at any φ", "field": "at θ = 28° from z and at the light's φ", "electrons_part_pm_per_V": 0.03, "ions_part_pm_per_V": 0.04, "clamped_permittivity_along_the_field": 13.1, "vibrations_that_give_most": [{"frequency_cm-1": 412, "part_pm_per_V": 0.04, "kinetic_energy": "72% on Si and 28% on Ge"}, {"frequency_cm-1": 412, "part_pm_per_V": -0.01, "kinetic_energy": "72% on Si and 28% on Ge"}]}, "of_the_largest_n3r": {"light_polarised": "at θ = 23° from z, at any φ", "field": "at θ = 22° from z and at the light's φ", "refractive_index": 3.626, "r_pm_per_V": 0.07, "electrons_part_pm_per_V": 0.02, "ions_part_pm_per_V": 0.05, "vibrations_that_give_most": [{"frequency_cm-1": 412, "part_pm_per_V": 0.06, "kinetic_energy": "72% on Si and 28% on Ge"}]}, "r_pm_per_V": {"r33": -0.07, "r13": -0.05, "r51": -0.04}, "electrons_parts_pm_per_V": {"r33": 0.0, "r13": -0.06, "r51": -0.05}, "ions_parts_pm_per_V": {"r33": -0.07, "r13": 0.01, "r51": 0.02}, "refractive_indices_for_light_polarised": {"across c": 3.508, "along c": 3.648}}, "structure": {"cell": {"a": 3.905, "c": 6.454}, "sites": [["Ge", "2b", "1/3", "2/3", 0], ["Si", "2b", "1/3", "2/3", 0.374]], "relaxed_in": "r²SCAN", "starting_structure": "a calculated one from the Materials Project"}, "ground_state": {"method": "r²SCAN", "program": "dft", "energy_above_hull_meV_per_atom": 28, "magnetic_order": "none"}, "notes_on_the_results": {"notes": ["The electrons' response keeps r²SCAN's own gap, which is about 0.7 eV on its k-mesh, though a mesh can miss the band edges. The cell is clamped, as above its acoustic resonances, so the part that a piezoelectric strain adds is left out.", "The ratio of n³r to the clamped permittivity along the field is largest for about the same light and field as r.", "The structure was relaxed with older ones.", "The remaining notes are on the crystal's structure and ground state.", "Another structure of this formula, one from the Materials Project in space group P2_1, lies 19 meV per atom below the crystal.", "At its size, the gap in r²SCAN is typically 20 to 40% too narrow, by our tests, and can be under half the real one."]}, "run_times": {"this_property": ["r²SCAN DFPT Γ-point phonons, permittivity and Born charges with their ground state (4 atoms, 600 k-points, further k-points of its own for the field's response): 24 s on 16 vCPUs (Intel Xeon).", "r²SCAN DFPT Raman tensors and χ⁽²⁾ with their ground state (4 atoms, 144 k-points, further k-points of its own for the field's response): 5.0 min on 16 vCPUs (Intel Xeon).", "Together these used 87 vCPU-minutes."]}}